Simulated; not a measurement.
{"formula": "Pr2O2S", "space_group": "P-3m1", "property": "electric field gradients and quadrupole couplings", "method": {"name": "r²SCAN", "program": "our DFT code", "known_error": "In our tests on 74 crystals, 83 quadrupole couplings of various elements lay typically 10% from the measured ones, and within 25% four times in five, though small ones can be far off."}, "notes": ["The gradients are for atoms at rest. Vzz is the tensor's principal value of largest size. A coupling is the size of eQVzz/h, for the isotope's tabulated quadrupole moment Q (Stone, IAEA, INDC(NDS)-0833, 2021).", "Any hyperfine field from the 4f moments of Pr is left out.", "The remaining notes are on the crystal's structure and ground state.", "Pr is calculated as trivalent, with its 4f electrons held in the core, so their moment and levels are left out. Its PAW file is pslibrary's, regenerated with an added f projector that was set by agreement with VASP.", "Pr's filled 4f level can really lie above the anions' bands, and narrow the gap greatly.", "The gap in r²SCAN is usually too narrow, unless a real 4f level lies inside it."], "values": {"sites": {"Pr": {"Vzz_1e21_V_per_m2": null}, "O": {"Vzz_1e21_V_per_m2": -1.25, "asymmetry": 0.0, "Vzz_axis": "along c (towards a neighbouring Pr)", "isotope": "17O", "quadrupole_coupling_size_MHz": 0.772, "highest_NQR_line_MHz": 0.232}, "S": {"Vzz_1e21_V_per_m2": 1.0, "asymmetry": 0.0, "isotope": "33S", "quadrupole_coupling_size_MHz": 1.68, "highest_NQR_line_MHz": 0.84}}}, "structure": {"cell": {"a": 4.014, "c": 6.896}, "sites": [["Pr", "2d", "1/3", "2/3", 0.2803], ["O", "2d", "1/3", "2/3", 0.629], ["S", "1a", 0, 0, 0]], "relaxed_in": "r²SCAN", "starting_structure": "a calculated one from the Materials Project"}, "ground_state": {"method": "r²SCAN", "program": "our DFT code", "energy_above_hull_meV_per_atom": 0, "magnetic_order_without_4f_moments": "none"}, "notes_on_the_results": {"notes": ["In 10²¹ V/m², Vzz comes out as +0.82 (asymmetry 0.00) at Pr. That isn't given as a value, since the 4f electrons are frozen as a round shell, which leaves out their own gradient.", "By Löwdin's projections, O's p orbital along the axis of Vzz holds 1.68 electrons, and the two across it 1.65 each on average. These counts move charge from anions to cations, so they compare only between sites with like neighbours, and to about 0.03 electron. In our tests an imbalance of under 0.2 electron followed the gradient poorly."]}, "run_times": {"this_property": ["Our DFT code, r²SCAN single point with electric field gradients (5 atoms, 450 k-points): 5 s on 4 vCPUs (AMD EPYC).", "Our DFT code, r²SCAN single point (5 atoms, 450 k-points): 6 s on 4 vCPUs (AMD EPYC).", "Together these used 44 vCPU-seconds."]}}